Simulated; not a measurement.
{"formula": "MoCoNi2", "space_group": "I-4m2", "property": "magnetic ordering temperature, exchange couplings and magnons", "method": {"name": "r²SCAN linear response, with a classical Monte Carlo", "program": "The DFT code and UppASD 6.0.2"}, "notes": ["The spins are turned slightly, with all the electrons free to relax, and the energy is mapped on E = −Σ J e·e over pairs of unit vectors, so a positive J favours parallel spins.", "The Curie–Weiss temperature is much rougher than an ordering temperature, and can have the wrong sign where couplings compete.", "A coupling's neighbours are the number of such pairs that an atom of its first site has, on average.", "An element's sites are numbered as they come in the structure.", "The remaining notes are on the crystal's structure and ground state.", "r²SCAN puts the magnetic metals Cr, Fe and Co too low in energy beside many of their compounds, so one that has been made can seem unstable, most of all where that element is among its competing phases.", "r²SCAN can give a metal moments that are too large, or that the real one lacks, and can choose the wrong order."], "caution": "Some of these results are doubtful; see the notes after them.", "structure": {"cell": {"a": 3.605, "c": 7.152}, "sites": [["Mo", "2a", 0, 0, 0], ["Co", "2c", 0, 0.5, 0.25], ["Ni", "2b", 0, 0, 0.5], ["Ni", "2d", 0, 0.5, 0.75]], "relaxed_in": "r²SCAN", "starting_structure": "a calculated one from the Alexandria database"}, "values": {"neel_temperature_K": null, "mean_field_temperature_K": 123, "curie_weiss_temperature_K": -196, "model_keeps_the_order": true, "magnon_bandwidth_meV": 147, "mean_spins_with_what_they_induce_μB": {"Co": 0.88}, "chief_couplings": [{"pair": "Co–Co", "distance_Å": 3.6, "neighbours": 4, "spins": "parallel", "J_meV": 1.64}, {"pair": "Co–Co", "distance_Å": 4.39, "neighbours": 8, "spins": "opposed", "J_meV": -4.9}, {"pair": "Co–Co", "distance_Å": 5.1, "neighbours": 4, "spins": "parallel", "J_meV": -0.53}, {"pair": "Co–Co", "distance_Å": 6.73, "neighbours": 16, "spins": "opposed", "J_meV": -0.22}, {"pair": "Co–Co", "distance_Å": 7.15, "neighbours": 2, "spins": "parallel", "J_meV": -4.18}, {"pair": "Co–Co", "distance_Å": 7.21, "neighbours": 4, "spins": "parallel", "J_meV": -1.34}, {"pair": "Co–Co", "distance_Å": 10.2, "neighbours": 4, "spins": "parallel", "J_meV": -0.69}]}, "ground_state": {"method": "r²SCAN", "program": "dft", "energy_above_hull_meV_per_atom": 71, "magnetic_order": "antiferromagnetic"}, "notes_on_the_results": {"notes": ["In this calculation it is a metal. The moment on Ni2 (0.16 μB) counts as induced, and not as a spin. Induced moments are by Hirshfeld's partitioning.", "All of one atom's couplings add up to: Co +31.7 meV. In such a sum each counts as positive where it favours this order. The model fades them out between 12 and 24 Å, and each sum is of the faded ones, though the chief couplings are given whole. In the model, parallel spins lie 41 meV per spin above this order, with the structure held.", "In the model this order is stable against every small turn, so no spiral, canting or other order lies lower.", "In a classical Monte Carlo (UppASD) it orders at 68 K, against 123 K in mean field. In two directions or three the order has next to no stiffness against a slow twist, since its couplings are weak there, or cancel. The Monte Carlo's figure then rests on what little holds the order together, and on the shape of the sample that was simulated, so it isn't given as a value. Whether and where the real crystal orders would also depend on quantum fluctuations and on the anisotropy, which is left out.", "The magnons are from linear spin-wave theory without anisotropy, and long waves travel at 32 km/s in the fastest direction. The long waves' speed in the slowest direction couldn't be settled. But the long waves depend too much on distant couplings for that to be given as a value. The higher magnons would be broadened by the electrons' spin flips. The model holds these small moments at a fixed size, so its magnons may be far off.", "The response is on a k-mesh of 1,000 points, with a smearing of 0.1 eV.", "A metal's distant couplings converge slowly. In our test on 142 metals of up to 16 atoms, by the force theorem, a k-mesh 1.5 times as fine, with the couplings faded out by 36 Å, changed the mean-field temperature by a median 1%. It changed those stiffnesses and magnon speeds that we would give as values by a median 3%, and one in ten by over 14%, and it reversed the order's stability against small turns in 9 of the metals."]}, "run_times": {"this_property": ["r²SCAN single point (8 atoms, 192 k-points, spin-polarised, light settings): 6 s on 4 vCPUs (AMD EPYC).", "r²SCAN single point with exchange couplings (8 atoms, 1,000 k-points, spin-polarised): 12 min on 8 vCPUs (Intel Xeon).", "UppASD, classical Heisenberg Monte Carlo temperature scan with the model's ground state and spin waves (2 spins and 1,246 couplings per cell, supercells of some thousands of spins): 7.3 min on 4 vCPUs (AMD EPYC).", "Together these used 2.1 vCPU-hours."]}}